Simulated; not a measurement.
{"formula": "K2UCl4F2", "space_group": "P-1", "property": "band gap", "method": {"name": "HSE06, without phonons or spin–orbit coupling", "program": "dft", "known_error": "We have no test on such magnets, and in our tests on four magnetic dioxides of actinides HSE06 missed the measured gap by 0.3 eV on average."}, "notes": ["The least direct gap is taken within one spin.", "Spin–orbit coupling, which is left out, splits a partly filled f shell, and may change this gap markedly.", "Coordinates of k are in the reciprocal axes of the conventional cell.", "The remaining notes are on the crystal's structure and ground state.", "The ground state's moments on uranium are the spins alone, without the orbital moments that spin–orbit coupling brings. The real moments on uranium, and their order, may be quite different, or they may vanish.", "An order of f orbitals can distort a crystal far more here than it really does.", "r²SCAN+U can choose the wrong magnetic order, or give one to a crystal that really has none."], "caution": "The crystal's structure or ground state is in some doubt; see the notes after the results.", "structure": {"cell": {"a": 5.447, "b": 6.809, "c": 6.862, "alpha": 67.24, "beta": 81.73, "gamma": 82.93}, "sites": [["K", "2i", 0.3231, 0.321, 0.3428], ["U", "1a", 0, 0, 0], ["Cl", "2i", 0.203, 0.8322, 0.3714], ["Cl", "2i", 0.2209, 0.367, 0.8647], ["F", "2i", 0.2927, 0.8775, 0.8377]], "relaxed_in": "r²SCAN+U (U = 1 eV on uranium)", "starting_structure": "a calculated one from the Alexandria database"}, "values": {"band_gap_eV": 3.59, "gap_type": "indirect, but nearly direct", "valence_top_at": "zone-boundary point k = (0.5, 0, 0)", "conduction_bottom_at": "zone-boundary point k = (0, 0.5, 0.5)", "least_direct_gap_eV": 3.61, "least_direct_gap_at": "zone-boundary point k = (0.5, 0, 0)", "band_gap_with_spin_orbit_eV": null, "sizes_of_the_largest_moments_within_atomic_spheres_μB": {"U": 1.6}}, "ground_state": {"method": "r²SCAN+U", "program": "dft", "energy_above_hull_meV_per_atom": 28, "band_gap_eV": 2.2, "band_gap_with_spin_orbit_eV": 1.99, "magnetic_order": "ferromagnetic", "kind_of_order_is_decided_in_this_method": false}, "notes_on_the_results": {"notes": ["Both edges belong to the majority spin.", "HSE06 with spin–orbit coupling isn't set up here for magnets. The change that the coupling makes in r²SCAN+U would leave a gap of 3.38 eV, but what it does to this partly filled shell there needn't hold in HSE06.", "The remaining notes are on the crystal's structure and ground state.", "The crystal's relaxation began in space group C2/m with 9 atoms in the primitive cell, and didn't keep that symmetry.", "The magnetic order is undecided, since the lowest states are too close to rank with confidence."]}, "run_times": {"this_property": ["HSE06 single point with band energies, 2 runs (9 atoms, 36 k-points, bands at 7 k-points, spin-polarised): 4.5 to 11 min each on 16 vCPUs (Intel Xeon).", "PBEsol+U single point, 2 runs (9 atoms, 12 k-points, spin-polarised): 15 s to 2.1 min each on 4 vCPUs (Intel Xeon).", "PBEsol+U search for the lowest filling of the orbitals (9 atoms, 12 k-points, spin-polarised, light settings): 1.7 min on 4 vCPUs (Intel Xeon).", "Together these used 4.3 vCPU-hours."]}}